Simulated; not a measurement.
{"formula": "ScGaAl", "space_group": "P-6m2", "property": "Bader charges", "method": {"name": "r²SCAN, with Bader's analysis of the density", "program": "our DFT code", "known_error": "In our tests on over 100 crystals, our DFT code's and VASP's mean charges of an element differed by 0.01 e in the median, and by about 0.3 e at most, in perchlorates, where our DFT code's match a calculation with all the electrons."}, "notes": ["A Bader charge is not an oxidation state: in a salt it's usually smaller, and in an alloy it also counts how the atoms share the space.", "Our own script averages the atoms' charges, and gives any maximum of the density on a bond between two like atoms of a non-metal or metalloid to those atoms.", "Electrons between the atoms, as in an electride, count as an atom's unless the density has a maximum there."], "values": {"mean_charges_e": {"Sc": 1.37, "Ga": -1.98, "Al": 0.61}, "mean_basin_volumes_Å3": {"Sc": 12.1, "Ga": 26.7, "Al": 14.4}}, "structure": {"cell": {"a": 4.347, "c": 3.25}, "sites": [["Sc", "1a", 0, 0, 0], ["Ga", "1d", "1/3", "2/3", 0.5], ["Al", "1f", "2/3", "1/3", 0.5]], "relaxed_in": "r²SCAN", "starting_structure": "a calculated one from the Alexandria database"}, "ground_state": {"method": "r²SCAN", "program": "our DFT code", "energy_above_hull_meV_per_atom": 15, "magnetic_order": "none"}, "notes_on_the_results": {"notes": ["The remaining notes are on the crystal's structure and ground state.", "Another structure of this formula, one from Alexandria in space group Pnma, lies 11 meV per atom below the crystal."]}, "run_times": {"this_property": ["Our DFT code, r²SCAN single point with Bader charges (3 atoms, 4,725 k-points): 16 s on 4 vCPUs (AMD EPYC)."]}}